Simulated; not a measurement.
{"formula": "LaZn5Al7", "space_group": "Imm2", "property": "optical response and colour of a metal", "method": {"name": "r²SCAN", "program": "dft", "known_error": "In our tests on 21 metals, its reflectance near 633 nm missed the measured one by 4 percentage points in the median, but by 19 to 28 in copper, TiN and AuAl₂, and in an earlier test by 38 in VN."}, "notes": ["The spectrum is that of independent particles, without local fields or spin–orbit coupling. The free electrons' damping isn't calculated, but taken as 0.1 eV. The transitions between bands are smeared by 0.1 eV, and their lifetimes, which would smooth peaks and dips, are left out.", "A reflectance is a flat surface's at normal incidence, and the colour is that of its mirror reflection in daylight. They and ε are means over polarisations. The film is free-standing and has that mean ε, and the sunlight is AM1.5G. The sphere is far smaller than the wavelength, and a value for a range is a mean over photon energy.", "r²SCAN misplaces the f levels of La, so the transitions from or to them are unreliable.", "The lowest plasmon is taken as the first energy at which ε₁ rises through zero with an ε₂ under 2, or under 5 if that zero is sharp. The strongest peak of energy loss can lie far higher. Over 8 eV ε₁ often grazes zero, so the plasmon can be many eV wide, and another zero could have counted. Its energy hasn't been tested against measurement."], "structure": {"cell": {"a": 5.19, "b": 9.125, "c": 9.245}, "sites": [["La", "2a", 0, 0, 0], ["Zn", "2b", 0, 0.5, 0.275], ["Zn", "8e", 0.2493, 0.253, 0.2473], ["Al", "2a", 0, 0, 0.3532], ["Al", "2a", 0, 0, 0.6402], ["Al", "2b", 0, 0.5, 0.7188], ["Al", "4d", 0, 0.2778, 0.4977], ["Al", "4d", 0, 0.3555, 0.996]], "relaxed_in": "r²SCAN", "starting_structure": "a calculated one from the Alexandria database"}, "values": {"unscreened_plasma_energy_of_free_electrons_eV": 6.04, "least_unscreened_plasma_energy_over_polarisations_eV": 5.95, "polarisation_of_plasmon_and_onset": "none, as they are those of the mean ε", "lowest_plasmon_eV": 14.03, "interband_onset_eV": null, "reflectance_percent": {"450 nm": 77, "550 nm": 80, "633 nm": 82, "650 nm": 82}, "permittivity_at_633_nm": {"ε1": -33, "ε2": 26}, "interband_ε2": {"0.5 eV": 211, "0.75 eV": 116, "1 eV": 87, "1.25 eV": 60, "1.5 eV": 44, "2 eV": 24, "3 eV": 13, "5 eV": 3.7}, "plasmonic_quality_−ε1/ε2_at_633_nm": 1.3, "colour_CIELAB": {"L*": 92, "a*": 0, "b*": 3, "C*": 3}, "sunlight_absorbed_by_an_opaque_piece_percent": 18, "daylight_through_a_10_nm_film_percent": 13, "width_of_hyperbolic_range_eV": 0.0, "absorption_of_a_small_sphere_in_water_um2_per_um3": {"400 to 700 nm": 7.6, "700 to 1350 nm": 1.6}, "mean_interband_ε2_from_800_to_2500_nm": 92}, "ground_state": {"method": "r²SCAN", "program": "dft", "energy_above_hull_meV_per_atom": 64, "magnetic_order": "none"}, "notes_on_the_results": {"notes": ["The free electrons' plasma energy is 6.04 eV (6.0 along a, 5.9 along b and 6.2 along c). With the transitions between bands, the lowest plasmon lies at 14.03 eV, where the mean ε₁ rises through zero and ε₂, with the free electrons' part, is 0.34.", "The mean ε₂ of the transitions between bands is already over 1 at 0.3 eV, the lowest energy that is looked at, so no onset is given. A clear window, in which it stays under 1 just above the plasmon, is looked for only where the plasmon lies under 5 eV.", "The absorption of a small sphere of it in water has no strong, clear peak between 0.5 and 5 eV, but rises to 64 μm² per μm³ by 5 eV. The sphere's plasmon needs ε₁ near −3.5 and a small ε₂."]}, "run_times": {"this_property": ["r²SCAN single point with independent-particle optics (13 atoms, 320 k-points, 80-point k-mesh for the optics, 127 bands, k·p interpolation between the k-points): 87 s on 4 vCPUs (AMD EPYC)."]}}